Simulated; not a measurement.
{"formula": "CaZrO3", "space_group": "Pbam", "property": "electric field gradients and quadrupole couplings", "method": {"name": "r²SCAN", "program": "dft", "known_error": "In our tests on 74 crystals, 83 quadrupole couplings of various elements lay typically 10% from the measured ones, and within 25% four times in five, though small ones can be far off."}, "notes": ["The gradients are for atoms at rest. Vzz is the tensor's principal value of largest size. A coupling is the size of eQVzz/h, for the isotope's tabulated quadrupole moment Q (Stone, IAEA, INDC(NDS)-0833, 2021). A site's number counts its element's sites in the structure's order.", "The remaining notes are on the crystal's structure and ground state.", "The gap in r²SCAN is typically 20 to 30% too narrow, by our tests."], "caution": "Some of these results are doubtful; see the notes after them.", "structure": {"cell": {"a": 5.755, "b": 11.332, "c": 8.026}, "sites": [["Ca", "4g", 0.2119, 0.1371, 0], ["Ca", "4h", 0.2447, 0.1119, 0.5], ["Zr", "8i", 0.2421, 0.3746, 0.2502], ["O", "4e", 0, 0, 0.3108], ["O", "4f", 0, 0.5, 0.32], ["O", "4g", 0.2316, 0.932, 0], ["O", "4h", 0.2462, 0.8166, 0.5], ["O", "8i", 0.0233, 0.7413, 0.1851]], "relaxed_in": "r²SCAN", "starting_structure": "a calculated one from the Alexandria database"}, "values": {"sites": {"Ca1": {"Vzz_1e21_V_per_m2": -2.78, "asymmetry": 0.86, "isotope": "43Ca", "quadrupole_coupling_size_MHz": 2.74, "highest_NQR_line_MHz": 0.54}, "Ca2": {"Vzz_1e21_V_per_m2": -2.92, "asymmetry": 0.53, "isotope": "43Ca", "quadrupole_coupling_size_MHz": 2.88, "highest_NQR_line_MHz": 0.599}, "Zr": {"Vzz_1e21_V_per_m2": -3.68, "asymmetry": 0.35, "isotope": "91Zr", "quadrupole_coupling_size_MHz": 15.7, "highest_NQR_line_MHz": 4.59}, "O1": {"Vzz_1e21_V_per_m2": 1.74, "asymmetry": 0.15, "Vzz_axis": "at 85° to its shortest bond (to Zr)", "isotope": "17O", "quadrupole_coupling_size_MHz": 1.08, "highest_NQR_line_MHz": 0.322}, "O2": {"Vzz_1e21_V_per_m2": -1.13, "asymmetry": 0.77, "Vzz_axis": "at 17° to its shortest bond (to Zr)", "isotope": "17O", "quadrupole_coupling_size_MHz": 0.701, "highest_NQR_line_MHz": 0.193}, "O3": {"Vzz_1e21_V_per_m2": 1.07, "asymmetry": 0.76, "Vzz_axis": "at 87° to its shortest bond (to Zr)", "isotope": "17O", "quadrupole_coupling_size_MHz": 0.662, "highest_NQR_line_MHz": 0.182}, "O4": {"Vzz_1e21_V_per_m2": 1.15, "asymmetry": 0.55, "Vzz_axis": "at 87° to its shortest bond (to Zr)", "isotope": "17O", "quadrupole_coupling_size_MHz": 0.715, "highest_NQR_line_MHz": 0.204}, "O5": {"Vzz_1e21_V_per_m2": 1.42, "asymmetry": 0.6, "Vzz_axis": "at 90° to its shortest bond (to Zr)", "isotope": "17O", "quadrupole_coupling_size_MHz": 0.877, "highest_NQR_line_MHz": 0.248}}}, "ground_state": {"method": "r²SCAN", "program": "dft", "energy_above_hull_meV_per_atom": 27, "magnetic_order": "none"}, "notes_on_the_results": {"notes": ["By Löwdin's projections, O1's p orbital along the axis of Vzz holds 1.68 electrons, and the two across it 1.68 each on average; O4's p orbital along the axis of Vzz holds 1.68 electrons, and the two across it 1.68 each on average; O5's p orbital along the axis of Vzz holds 1.68 electrons, and the two across it 1.68 each on average. These counts move charge from anions to cations, so they compare only between sites with like neighbours, and to about 0.03 electron. In our tests an imbalance of under 0.2 electron followed the gradient poorly.", "Where the asymmetry is near 1, Vzz's sign and axis say little.", "The remaining notes are on the crystal's structure and ground state.", "The crystal lies 27 meV per atom above another structure of this formula, a measured one (COD 1532747) in space group Pnma."]}, "run_times": {"this_property": ["r²SCAN single point with electric field gradients (40 atoms, 80 k-points): 21 s on 16 vCPUs (Intel Xeon).", "r²SCAN single point (40 atoms, 80 k-points): 27 s on 16 vCPUs (Intel Xeon).", "Together these used 13 vCPU-minutes."]}}